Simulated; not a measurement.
{"formula": "GaO", "space_group": "P4_12_12", "property": "surface energy and band edges", "of": {"face": "(0 0 1)", "termination": "Ga, with O at 0.52 Å beneath it as cut"}, "method": {"name": "r²SCAN on a slab, with HSE06 for the band edges that are marked so", "program": "dft", "known_error": "In our tests on ten faces, ionisation energies were on average 0.4 eV off in HSE06 and 0.8 in r²SCAN, and up to 1.1 and 1.7 too low (MgO), and seven faces' affinities 0.3 and 0.4 eV off on average, and up to 0.9 and 1.2; the surface energy is untested."}, "notes": ["The band edges are the crystal's own, and leave out the face's states in the gap.", "The cut breaks 14.0 Ga–O (1.90 to 1.92 Å) bonds per nm², for the two new faces together.", "The slab is bare and stoichiometric. A learned potential (PET-OMat) chose its cut and starting positions, from which r²SCAN relaxed it, with its middle held. A reconstruction may have been missed.", "The remaining notes are on the crystal's structure and ground state.", "The crystal lies 61 meV per atom above another structure of this formula, one from our own calculations in space group Pbca.", "The gap in r²SCAN is typically 20 to 30% too narrow, by our tests."], "caution": "Some of these results are doubtful; see the notes after them.", "values": {"surface_energy_J_per_m2": 1.13, "ionisation_energy_eV": 6.08, "electron_affinity_eV": 1.99, "ionisation_energy_hse06_eV": 6.45, "electron_affinity_hse06_eV": 1.59, "gap_at_face_eV": 2.79, "filled_surface_states_above_valence_top_eV": 0.18, "empty_surface_states_below_conduction_bottom_eV": 1.11, "tensile_surface_stress_averaged_over_directions_N_per_m": 1.0, "outer_atoms_move_out_from_slab_middle_A": {"Ga": -0.86}}, "structure": {"cell": {"a": 5.351, "c": 8.961}, "sites": [["Ga", "8b", 0.0532, 0.1641, 0.1523], ["O", "8b", 0.0587, 0.7375, 0.4604]], "relaxed_in": "r²SCAN", "starting_structure": "a calculated one from the Alexandria database", "slab": {"atoms": 48, "thickness_A": 26.9, "surface_cell": {"a": 5.35, "b": 5.35, "gamma": 90.0}}}, "ground_state": {"method": "r²SCAN", "program": "dft", "energy_above_hull_meV_per_atom": 61, "magnetic_order": "none"}, "notes_on_the_results": {"notes": ["Relaxing forms new Ga–O bonds of 1.90 Å in place of severed ones.", "It moves Ga atoms by up to 1.2 Å, so the values are of a face that has rearranged, and may no longer end as it was cut."]}, "run_times": {"this_property": ["The learned potential PET-OMat, first guess at the structure, which DFT may not use (16 atoms): 11 s on 4 vCPUs (AMD EPYC).", "The learned potential PET-OMat, screening and relaxations of candidate slabs, 3 runs (at most 128 atoms): from 58 s (1 face) to 5.8 min (13 faces) on 16 vCPUs (AMD EPYC), summing to 8.2 min.", "r²SCAN relaxation in a fixed cell, 6 runs (cell with vacuum): from 16 s (32 atoms, 9 k-points, 5 steps) to 44 s (48 atoms, 9 k-points, 5 steps) on 16 vCPUs (AMD EPYC), summing to 3.1 min.", "r²SCAN single point, 8 runs: from 15 s (16 atoms, 48 k-points) to 57 s (32 atoms, 12 k-points, cell with vacuum) on 4 vCPUs (AMD EPYC), summing to 5.1 min.", "r²SCAN single point, 4 runs (cell with vacuum): from 14 s (48 atoms, 9 k-points) to 27 s (80 atoms, 9 k-points) on 16 vCPUs (AMD EPYC), summing to 83 s.", "r²SCAN single point with band energies, 3 runs (cell with vacuum): from 51 s (48 atoms, 16 k-points, bands at 28 k-points) to 80 s (80 atoms, 9 k-points, bands at 16 k-points) on 16 vCPUs (AMD EPYC), summing to 3.1 min.", "r²SCAN single point with band energies (16 atoms, 32 k-points, bands at 1 k-point): 15 s on 4 vCPUs (AMD EPYC).", "HSE06 single point with band energies (16 atoms, 32 k-points, bands at 2 k-points): 39 s on 16 vCPUs (AMD EPYC).", "HSE06 single point, 3 runs (cell with vacuum): from 5.6 min (32 atoms, 9 k-points) to 8.3 min (48 atoms, 4 k-points) on 16 vCPUs (AMD EPYC), summing to 20 min.", "Together these used 10 vCPU-hours.", "These runs were for 3 cuts of its faces together."]}}